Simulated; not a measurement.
{"material": "amorphous In₆Se₆₇S₂₇", "nominal_atomic_percent": {"In": 6.0, "S": 27.0, "Se": 67.0}, "how_its_cells_were_made": "A learned potential (a NEP) cooled 6 melts of about 100 atoms (starting temperature 1200 K) at 0.7 K/ps, under 0.3 GPa, and another, PET-MAD, annealed them. VASP, in r²SCAN+rVV10 without spin, then relaxed each glass's atoms and volume at 0 K. The melts were cooled under a load, which was chosen to bring six trial glasses near their measured densities. So fast a quench leaves more disorder than a real glass has, and the composition may really crystallise or unmix.", "cell": "Number 3 of 6. One cell's values scatter about the glass's.", "atoms_in_the_cell": {"In": 6, "S": 27, "Se": 67}, "structure": {"method": "A learned potential's quench, last relaxed in r²SCAN+rVV10 by our DFT code.", "cubic_cell_side_angstrom": 14.416, "positions_angstrom": {"In": [[1.48, 11.95, 11.84], [2.74, 14.22, 8.5], [3.23, 7.5, 11.81], [5.08, 11.51, 10.71], [2.12, 10.03, 8.71], [4.99, 0.21, 11.94]], "S": [[10.53, 5.46, 2.07], [9.73, 0.49, 1.13], [4.94, 3.05, 8.88], [7.5, 11.23, 10.51], [5.48, 7.18, 5.6], [3.38, 12.97, 2.34], [7.05, 6.39, 6.63], [7.82, 8.54, 3.55], [1.32, 12.36, 9.3], [13.62, 1.36, 5.74], [1.91, 12.96, 0.98], [13.37, 3.91, 2.6], [9.06, 1.24, 10.33], [3.54, 3.83, 1.17], [10.53, 12.15, 12.77], [11.6, 4.41, 3.5], [3.83, 12.42, 12.65], [6.42, 11.52, 1.89], [13.65, 9.99, 3.6], [11.21, 8.79, 13.11], [3.29, 5.38, 10.55], [12.41, 2.82, 6.33], [1.77, 1.98, 9.21], [8.22, 1.66, 12.14], [6.73, 14.18, 4.7], [1.48, 12.83, 5.35], [13.81, 0.07, 7.47]], "Se": [[11.54, 1.49, 0.38], [5.15, 13.84, 9.42], [2.86, 5.9, 8.47], [7.59, 1.56, 3.75], [1.86, 2.45, 1.55], [0.6, 5.29, 8.16], [13.09, 10.89, 5.44], [7.32, 14.23, 13.01], [11.11, 11.95, 2.53], [8.15, 9.78, 13.81], [0.19, 2.78, 13.31], [6.46, 6.38, 8.81], [11.3, 12.51, 4.7], [1.33, 10.81, 0.21], [6.16, 9.19, 4.94], [10.07, 8.68, 6.28], [0.63, 8.69, 7.05], [3.92, 10.63, 6.74], [9.2, 5.1, 11.42], [1.38, 0.92, 12.64], [4.24, 2.61, 12.41], [13.16, 12.79, 1.64], [2.31, 1.5, 3.65], [5.38, 13.4, 1.37], [8.68, 12.26, 7.18], [11.15, 0.54, 10.69], [10.83, 4.21, 12.83], [10.37, 1.82, 6.56], [3.18, 14.05, 5.94], [13.69, 7.28, 1.65], [7.29, 10.74, 8.33], [13.08, 0.67, 2.0], [7.59, 8.44, 11.99], [4.4, 3.88, 5.37], [2.83, 7.44, 1.03], [9.97, 9.24, 9.81], [14.26, 4.18, 11.36], [12.16, 8.34, 3.04], [2.14, 3.33, 5.14], [5.95, 9.95, 0.42], [7.11, 5.11, 2.97], [2.3, 10.71, 5.13], [11.52, 7.99, 11.09], [12.12, 10.8, 13.48], [6.78, 7.28, 2.09], [7.5, 14.26, 6.8], [0.9, 8.23, 12.74], [2.94, 9.67, 1.65], [6.78, 4.14, 9.39], [12.86, 5.47, 12.69], [10.95, 12.63, 10.64], [14.03, 1.36, 9.19], [9.82, 0.99, 3.32], [5.23, 2.26, 6.84], [7.62, 6.18, 12.78], [5.13, 2.69, 0.2], [0.36, 9.71, 11.0], [10.08, 5.26, 7.65], [13.91, 7.32, 8.57], [4.25, 9.13, 9.99], [4.58, 6.93, 13.95], [8.76, 4.27, 1.53], [11.14, 6.64, 6.04], [11.27, 9.86, 7.94], [14.13, 13.65, 12.71], [0.3, 5.65, 3.01], [9.04, 3.71, 6.2]]}}, "density": {"method": "The volume that VASP's r²SCAN+rVV10 gave after the learned potential's quench.", "known_error": "It was about 4% under the measured density in 32 chalcogenide glasses and films.", "g_per_cm3": 3.79}, "thermal_conductivity": {"method": "Calculated by the harmonic theory of Allen and Feldman, in r²SCAN+rVV10 without spin, by our plane-wave PAW DFT code. That relaxed the cell's atoms again at its volume, to 0.003 eV/Å, and found its force constants by perturbation theory, at 300 eV and Γ. They were interpolated to 4×4×4 wavevectors. The long-ranged forces of the Born charges are left out in this cell, where the filled and empty levels at that k-point, which may be a defect's, lie within 0.5 eV, and the levels there are smeared by 0.05 eV. A mode's diffusivity sums its couplings to the others by the heat flux, and we gave that sum's delta function a Gaussian's standard deviation of 0.39 meV, which is four spacings of the lower half of the modes. The modes have Bose–Einstein statistics, and the structure is frozen at every temperature. Anharmonicity, the long free paths of sound waves, any electrons' heat and a film's interfaces are left out.", "known_error": "It usually reads low, and it failed its check on changes. For about 35 chalcogenide glasses and films at room temperature, it gave a median of about 0.75 of the measured value, and 0.6 to 1.15 for eight in ten. Most bulk selenides read about 0.7, as did Ge₂Sb₂Te₅, the best-measured film, while one laboratory's films and two Te-rich glasses mostly read high. It followed the changes among bulk Ge–Ga–Se glasses, but among like tellurides it did worse than assuming none. Other temperatures are unchecked, and many such glasses soften or crystallise below 600 K.", "cautions": ["Some of these results are doubtful; see the notes after them."], "at_300_k_w_per_m_k": 0.121, "along_x_y_and_z_at_300_k_w_per_m_k": [0.12, 0.131, 0.112], "by_temperature_w_per_m_k": {"100 K": 0.114, "150 K": 0.118, "200 K": 0.12, "250 K": 0.121, "300 K": 0.121, "400 K": 0.122, "500 K": 0.122, "600 K": 0.122}, "notes_on_the_results": {"cautions": ["In this cell, some interpolated modes away from Γ are imaginary, and are left out."]}}, "run_times": ["r²SCAN+rVV10 relaxation, perturbation theory and Allen–Feldman sums in our DFT code (100 atoms): 815 s on 16 vCPUs (AMD EPYC)."]}